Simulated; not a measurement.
{"formula": "Ta2RhTe6", "space_group": "C2/m", "property": "plasma frequency and Fermi velocity", "method": {"name": "r²SCAN+rVV10", "program": "The DFT code and BoltzTraP2 26.3.1", "known_error": "In our tests on 28 metals, its plasma frequencies missed the measured ones by 13% in the median and were mostly too high, most of all in the magnets Fe and FeSn, at 1.7 and 2.6 times the measured."}, "notes": ["BoltzTraP2 interpolated the bands from 262 irreducible k-points. The sums over the Fermi surface are at 300 K, without spin–orbit coupling. The plasma frequency is Drude's, unscreened. All electrons are taken to have one mean free path λ, which isn't calculated. Correlations that make electrons heavier are left out."], "structure": {"cell": {"a": 15.014, "b": 3.613, "c": 9.091, "beta": 105}, "sites": [["Rh", "2a", 0, 0, 0], ["Ta", "4i", 0.3164, 0, 0.6227], ["Te", "4i", 0.1278, 0, 0.5684], ["Te", "4i", 0.18, 0, 0.1334], ["Te", "4i", 0.4941, 0, 0.2079]], "relaxed_in": "r²SCAN+rVV10", "starting_structure": "a calculated one from the Alexandria database"}, "values": {"plasma_frequency_eV": 2.83, "rms_fermi_velocity_1e5_m_per_s": 4.36, "resistivity_times_mean_free_path_1e-16_ohm_m2": 27.7, "lowest_plasma_frequency_eV": 1.73, "highest_plasma_frequency_eV": 3.98, "resistivity_times_mean_free_path_along_best_axis_1e-16_ohm_m2": 14.4, "resistivity_times_mean_free_path_along_worst_axis_1e-16_ohm_m2": 69.9}, "ground_state": {"method": "r²SCAN+rVV10", "program": "dft", "energy_above_hull_meV_per_atom": 66, "magnetic_order": "none"}, "notes_on_the_results": {"notes": ["The plasma frequency is 3.98 eV along b, 2.27 normal to the ab plane and 1.73 along a, with a root mean square of 2.83. On their own k-mesh, these sums have 0.43 states per eV and atom at the Fermi level.", "The resistivity times λ is 14.4 × 10⁻¹⁶ Ω m² along b, 41.0 normal to the ab plane and 69.9 along a, with a harmonic mean of 27.7."]}, "run_times": {"this_property": ["r²SCAN+rVV10 single point with band energies, 3 runs (9 atoms, 240 k-points): from 14 s (bands at 104 k-points) to 38 s (bands at 262 k-points) on 16 vCPUs, summing to 75 s.", "BoltzTraP2, band interpolation and Boltzmann transport, 2 runs (9 atoms, 6 bands): 2 s (104 irreducible k-points) and 2 s (262 irreducible k-points) on 4 vCPUs (AMD EPYC).", "Together these used 20 vCPU-minutes."]}}